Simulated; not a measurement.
{"formula": "CaLa2Ga", "space_group": "Cmcm", "property": "Bader charges", "method": {"name": "r²SCAN, with Bader's analysis of the density", "program": "our DFT code", "known_error": "In our tests on over 100 crystals, our DFT code's and VASP's mean charges of an element differed by 0.01 e in the median, and by about 0.3 e at most, in perchlorates, where our DFT code's match a calculation with all the electrons."}, "notes": ["A Bader charge is not an oxidation state: in a salt it's usually smaller, and in an alloy it also counts how the atoms share the space.", "Our own script averages the atoms' charges, and gives any maximum of the density on a bond between two like atoms of a non-metal or metalloid to those atoms.", "Electrons between the atoms, as in an electride, count as an atom's unless the density has a maximum there.", "The remaining notes are on the crystal's structure and ground state.", "r²SCAN can give a metal moments that are too large, or that the real one lacks, and can choose the wrong order."], "caution": "The crystal's structure or ground state is in some doubt; see the notes after the results.", "structure": {"cell": {"a": 4.025, "b": 13.635, "c": 9.917}, "sites": [["Ca", "4c", 0, 0.067, 0.25], ["La", "8f", 0, 0.3547, 0.0614], ["Ga", "4c", 0, 0.7377, 0.25]], "relaxed_in": "r²SCAN", "starting_structure": "a calculated one from the Alexandria database"}, "values": {"mean_charges_e": {"Ca": 1.15, "La": 0.52, "Ga": -1.98}, "mean_basin_volumes_Å3": {"Ca": 19.0, "La": 37.5, "Ga": 38.8}, "electrons_outside_the_atoms_per_formula_unit": 0.2}, "ground_state": {"method": "r²SCAN", "program": "our DFT code", "energy_above_hull_meV_per_atom": 100, "magnetic_order": "antiferromagnetic"}, "notes_on_the_results": {"notes": ["The density has maxima away from the nuclei, whose 0.20 electrons per formula unit belong to no atom.", "The basins leave out 2% of the cell, where the density is under 0.001 electrons per bohr³ or belongs to no atom.", "The remaining notes are on the crystal's structure and ground state.", "Started from a learned potential's guess instead, DFT relaxes the crystal into another form, with space group Cmcm and 34.10 Å³ per atom, which is 3 meV per atom lower."]}, "run_times": {"this_property": ["Our DFT code, r²SCAN single point with Bader charges (16 atoms, 160 k-points, spin-polarised): 2.4 min on 16 vCPUs (Intel Xeon)."]}}